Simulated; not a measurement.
{"formula": "Sr2TiNbO6", "space_group": "C2/m", "property": "a calculation that gave no result", "of": {"calculation": "magnetocrystalline anisotropy", "settings": {"functional": "r2SCAN", "self-consistent": false}}, "method": {"name": "magnetocrystalline anisotropy, for the crystal as relaxed in r²SCAN+U (U = 1.4 eV on Ti)", "program": "dft"}, "notes": ["The remaining notes are on the crystal's structure and ground state.", "r²SCAN+U can choose the wrong magnetic order, or give one to a crystal that really has none."], "caution": "The crystal's structure or ground state is in some doubt; see the notes after the results.", "structure": {"cell": {"a": 9.722, "b": 5.615, "c": 5.631, "beta": 125.38}, "sites": [["Sr", "4i", 0.2501, 0, 0.7513], ["Ti", "2a", 0, 0, 0], ["Nb", "2d", 0, 0.5, 0.5], ["O", "4i", 0.2485, 0, 0.2842], ["O", "8j", 0.0182, 0.2485, 0.7698]], "relaxed_in": "r²SCAN+U (U = 1.4 eV on Ti)", "starting_structure": "a calculated one from the Alexandria database"}, "ground_state": {"method": "r²SCAN+U", "program": "dft", "energy_above_hull_meV_per_atom": 0, "magnetic_order": "ferromagnetic", "kind_of_order_is_decided_in_this_method": false}, "notes_on_the_results": {"notes": ["The anisotropy is not settled, since its moments vanish in this functional.", "The remaining notes are on the crystal's structure and ground state.", "The magnetic order is undecided, since the lowest states are too close to rank with confidence.", "The crystal comes out as a metal with its U, which suits insulators: a U favours moments, and an order of charges or orbitals that would open a gap can be missed."]}, "run_times": {"this_calculation": ["r²SCAN single point with force-theorem magnetic anisotropy, stopped by an error, 3 runs (10 atoms, 7×7×7 k-mesh, spin-polarised): 35 to 70 s each on 16 vCPUs (AMD EPYC), summing to 2.5 min."]}}